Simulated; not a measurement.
{"formula": "Rb4I3Br", "space_group": "Cmmm", "property": "refractive index and optical absorption", "method": {"name": "r²SCAN with spin–orbit coupling, by independent particles, with the shift that would give HSE06's gap without the coupling, and without excitons, local fields or phonons", "program": "dft", "known_error": "In our tests it missed 15 measured gaps of compounds of Tl, Pb or Bi by 0.4 eV on average, mostly too low, and eight refractive indices were 4% too high."}, "notes": ["Each transition is smeared by 0.1 eV, which limits how well an onset is placed.", "The onsets rest on HSE06's gap, which is too narrow in such halides, and leave out excitons, which lower a real edge and so take back part of that error. In our tests on five, that gap lay from 1.5 eV under the measured edge of absorption to 0.3 above it.", "The remaining notes are on the crystal's structure and ground state.", "The gap of a halide in r²SCAN+rVV10 is typically 25 to 35% too narrow, by our tests.", "With spin–orbit coupling a gap in r²SCAN+rVV10 is usually too narrow, so it needn't be nearer the real one than the gap without."], "structure": {"cell": {"a": 10.177, "b": 14.387, "c": 5.085}, "sites": [["Rb", "4g", 0.2383, 0, 0], ["Rb", "4j", 0, 0.2438, 0.5], ["I", "2c", 0.5, 0, 0.5], ["I", "4e", 0.25, 0.25, 0], ["Br", "2d", 0, 0, 0.5]], "relaxed_in": "r²SCAN+rVV10", "starting_structure": "a calculated one from the Alexandria database"}, "values": {"refractive_index_at_long_wavelengths": 1.68, "electronic_permittivity": 2.81, "refractive_index_at_589_nm": 1.71, "birefringence_at_long_wavelengths": 0.001, "birefringence_at_589_nm": 0.001, "abbe_number": 28, "onset_of_direct_absorption_at_1_per_μm_eV": 4.65, "onset_above_band_gap_eV": 0.06, "onset_of_direct_absorption_at_10_per_μm_eV": 5.69, "direct_absorption_at_589_nm_per_μm": 0, "efficiency_of_an_ideal_solar_cell_0.5_μm_thick_by_direct_absorption_percent": 0.0}, "ground_state": {"method": "r²SCAN+rVV10", "program": "dft", "energy_above_hull_meV_per_atom": 7, "magnetic_order": "none"}, "notes_on_the_results": {"notes": ["Every transition is moved up by 0.41 eV, which without the coupling would make the least direct gap 4.87 eV, as in HSE06. The coupling narrows r²SCAN's least direct gap by 0.28 eV, to 4.18 eV, which the shift makes 4.59 eV. It narrows r²SCAN's band gap by 0.28 eV, and the same change turns the 4.87 eV in HSE06 into 4.59 eV.", "The polarisations' onsets lie close together: their spread, from where one reaches 1 per μm to where all do, is 0.04 eV.", "Up to 12 eV, the mean ε₂, smoothed by 0.1 eV, has peaks of 4.1 at 7.1 eV and 4.0 at 8.7 eV.", "Without the coupling, by the same functional and shift, absorption would reach 1 per μm at 4.92 eV, which is 0.05 eV above its band gap of 4.87 eV; the index at 589 nm would be 1.71; the Abbe number would be 28.9; a film's efficiency would be 0.0%."]}, "run_times": {"this_property": ["r²SCAN single point, 2 runs (8 atoms): 10 s (32 k-points) and 19 s (120 k-points) on 4 vCPUs (Intel Xeon).", "r²SCAN single point with band energies, 2 runs (8 atoms, 32 k-points): 12 s (bands at 4 k-points) and 14 s (bands at 33 k-points) on 4 vCPUs (Intel Xeon).", "HSE06 single point (8 atoms, 16 k-points): 11 s on 16 vCPUs (Intel Xeon).", "r²SCAN+SOC single point with band energies (8 atoms, 32 k-points, with a search for the band edges over many further k-points): 14 s on 16 vCPUs (Intel Xeon).", "r²SCAN+SOC single point with independent-particle optics (8 atoms, 54 k-points, 1,458-point k-mesh for the optics, 216 bands): 6.8 min on 16 vCPUs (Intel Xeon).", "r²SCAN single point with independent-particle optics (8 atoms, 54 k-points, 1,458-point k-mesh for the optics, 108 bands): 30 s on 16 vCPUs (Intel Xeon).", "r²SCAN single point with independent-particle optics (8 atoms, 54 k-points, 108 bands, k·p interpolation between the k-points): 51 s on 4 vCPUs (Intel Xeon).", "Together these used 2.2 vCPU-hours."]}}